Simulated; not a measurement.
{"formula": "CrMnFeAs", "space_group": "F-43m", "property": "optical response and colour of a metal", "method": {"name": "r²SCAN", "program": "dft", "known_error": "In our tests on 21 metals, its reflectance near 633 nm missed the measured one by 4 percentage points in the median, but by 19 to 28 in copper, TiN and AuAl₂, and in an earlier test by 38 in VN."}, "notes": ["The spectrum is that of independent particles, without local fields or spin–orbit coupling. The free electrons' damping isn't calculated, but taken as 0.1 eV. The transitions between bands are smeared by 0.1 eV, and their lifetimes, which would smooth peaks and dips, are left out.", "A reflectance is a flat surface's at normal incidence, and the colour is that of its mirror reflection in daylight. They and ε are means over polarisations. The film is free-standing and has that mean ε, and the sunlight is AM1.5G. The sphere is far smaller than the wavelength, and a value for a range is a mean over photon energy. The dip is the lowest clear local minimum from 390 to 750 nm, and its place is only rough.", "These are the figures of the magnetic order that is given, and can change much with that order. The plasma energy and colour can be far off if the moments are false.", "The lowest plasmon is taken as the first energy at which ε₁ rises through zero with an ε₂ under 2, or under 5 if that zero is sharp. The strongest peak of energy loss can lie far higher. Over 8 eV ε₁ often grazes zero, so the plasmon can be many eV wide, and another zero could have counted. Its energy hasn't been tested against measurement.", "The remaining notes are on the crystal's structure and ground state.", "r²SCAN puts the magnetic metals Cr, Fe and Co too low in energy beside many of their compounds, so one that has been made can seem unstable, most of all where that element is among its competing phases.", "r²SCAN can give a metal moments that are too large, or that the real one lacks, and can choose the wrong order."], "values": {"unscreened_plasma_energy_of_free_electrons_eV": 1.78, "lowest_plasmon_eV": 20.57, "interband_onset_eV": null, "reflectance_percent": {"450 nm": 52, "550 nm": 51, "633 nm": 56, "650 nm": 56}, "permittivity_at_633_nm": {"ε1": 16, "ε2": 31}, "dip_in_reflectance": {"wavelength_nm": 510, "reflectance_percent": 46}, "interband_ε2": {"0.5 eV": 25, "0.75 eV": 22, "1 eV": 18, "1.25 eV": 21, "1.5 eV": 19, "2 eV": 31, "3 eV": 29, "5 eV": 7.5}, "colour_CIELAB": {"L*": 77, "a*": 6, "b*": 0, "C*": 6}, "sunlight_absorbed_by_an_opaque_piece_percent": 48, "daylight_through_a_10_nm_film_percent": 19, "absorption_of_a_small_sphere_in_water_um2_per_um3": {"400 to 700 nm": 8.0, "700 to 1350 nm": 2.7}, "mean_interband_ε2_from_800_to_2500_nm": 21}, "structure": {"cell": {"a": 5.883}, "sites": [["Cr", "4a", 0, 0, 0], ["Mn", "4c", 0.25, 0.25, 0.25], ["Fe", "4b", 0.5, 0.5, 0.5], ["As", "4d", 0.75, 0.75, 0.75]], "relaxed_in": "r²SCAN", "starting_structure": "a calculated one from the Open Quantum Materials Database"}, "ground_state": {"method": "r²SCAN", "program": "dft", "energy_above_hull_meV_per_atom": 235, "magnetic_order": "ferrimagnetic"}, "notes_on_the_results": {"notes": ["The mean ε₁ first rises through zero at 0.24 eV, but with an ε₂ of 33 that is too damped to count as a plasmon. The lowest zero that is sharp, or has little loss, is the plasmon at 20.57 eV.", "Up to 8 eV, the mean ε₂ of the transitions between bands has local peaks of 27 at 0.6 eV, 31 at 2.0 eV, 29 at 3.0 eV and 12 at 6.4 eV. It is already over 1 at 0.3 eV, the lowest energy that is looked at, so no onset is given. A clear window, in which it stays under 1 just above the plasmon, is looked for only where the plasmon lies under 5 eV.", "Between 0.5 and 5 eV, a small sphere of it in water absorbs with its most prominent peak at 2.36 eV, where its cross-section for each volume is 10 μm² per μm³ and ε is 7.6 + 19i. By 5 eV that cross-section has risen further, to 67. The sphere's plasmon needs ε₁ near −3.5 and a small ε₂."]}, "run_times": {"this_property": ["r²SCAN single point with independent-particle optics (4 atoms, 16×16×16 k-mesh, 64 bands, k·p interpolation between the k-points, spin-polarised): 1.9 min on 4 vCPUs (Intel Xeon)."]}}